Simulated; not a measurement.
{"formula": "NbMnRuZn", "space_group": "F-43m", "property": "magnetic ground state among collinear orders", "method": {"name": "r²SCAN", "program": "dft", "known_error": "On metals of V to Ni other than oxides and halides in our tests, it told rightly whether a magnet has a net moment or is an antiferromagnet in 82 of 96, made strong magnets' net moments 14% too large on average, and gave moments to 13 of 22 that have no magnetic order. Its competing phases and elements may have used any of our builds. Put on one zero, their energies agreed within 0.13 meV per atom in nine of ten, but about one magnetic run in fifty ended in another state."}, "notes": ["The moments are spins alone, and a site's is that within a sphere whose radius is about 0.4 of its atom's shortest bond.", "Plain r²SCAN's moments in the antiferromagnetic metals that we tested were about right where the measured ones are large, but 1 to 2 μB too high where those are about 2 μB or less. Plain r²SCAN also gives moments, small or large, to many metals that have no magnetic order."], "caution": "Some of these results are doubtful; see the notes after them.", "values": {"magnetic_order": "antiferromagnetic", "kind_of_order_is_decided_in_this_method": true, "net_moment_μB_per_formula_unit": 0.0, "site_moments_μB": {"Nb": [0.1, -0.1], "Mn": [3.51, -3.51], "Ru": [0.16, -0.16]}, "list_of_orders": [{"order": "the ground state's order (spins opposed in half of the Mn–Mn pairs at 4.37 Å and all at 6.18 Å)", "energy_meV_per_magnetic_atom": -32}, {"order": "parallel spins", "energy_meV_per_magnetic_atom": 0}, {"order": "spins opposed in 2/3 of the Mn–Mn pairs at 4.37 Å and none at 6.18 Å", "energy_meV_per_magnetic_atom": 20}, {"order": "spins opposed in 2/3 of the Mn–Mn pairs at 4.37 Å and 1/3 at 6.18 Å", "energy_meV_per_magnetic_atom": 23}]}, "structure": {"cell": {"a": 6.158}, "sites": [["Nb", "4a", 0, 0, 0], ["Mn", "4c", 0.25, 0.25, 0.25], ["Ru", "4d", 0.75, 0.75, 0.75], ["Zn", "4b", 0.5, 0.5, 0.5]], "relaxed_in": "r²SCAN", "starting_structure": "a calculated one from the Open Quantum Materials Database"}, "ground_state": {"method": "r²SCAN", "program": "dft", "energy_above_hull_meV_per_atom": 51}, "notes_on_the_results": {"notes": ["By their coarse meshes of k-points, the list's energies can be several meV off.", "Spins are opposed in half of the Mn–Mn pairs at 4.35 Å and in all at 6.16 Å. The spins form alternating (111) layers, 3.6 Å apart.", "This is the lowest state found from five collinear starts. The list's distances and energies, per Mn, are from rougher runs with fewer k-points, on the structure relaxed from parallel spins. With the two compared states relaxed and with the full k-points, this state lies 47 meV per Mn below parallel spins.", "In its magnetic order, a distortion strains the crystal by up to 0.5% and shifts atoms by up to 0.02 Å, which is averaged out in the structure that is given."]}}